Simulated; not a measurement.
{"material": "amorphous SiO₂/largely crystalline HfO₂ with an oxide layer of 50% Ba and 50% In, at 3.6×10¹⁴ cations/cm²", "family": "thinner and thicker dipole layers between amorphous silica and largely crystalline hafnia", "design": {"dopant": "Ba", "codopant": "In", "share": 50, "cations": 4}, "added_cations_1e14_per_cm2": {"Ba": 1.81, "In": 1.81}, "method": "Learned potentials made this structure. NEP89 quenched the two films, and PET-MAD relaxed them, and then, with every mass set to 25 u, melted the middle of the stack at 5000 K, held it at 3200 K for 4.5 ps, cooled it to 1400 K in 9 ps and then to 100 K, and relaxed it. r²SCAN at 500 eV (PAW, Γ point, dipole correction) then relaxed it for up to 12 steps, towards 0.12 eV/Å. Atoms tagged 0 stayed where the potentials put them, and those tagged 2 moved as one body. The undoped stacks' and crystalline oxides' values were calculated beforehand in the DFT code, with the same PAW files. A threshold shift is the vacuum step of a blank, which is the same stack with a layer of HfO₂, less this stack's. The blank's layer has as many cations as this one. What HSE06 adds to the blank is taken from a blank with eight. No cell was tested for whether bonds still join the silica to the hafnia.", "check_against_measurements": "At this dose the method failed its check. With La, Al and Y, mean shifts from the blank were 0.165 V off, where predicting no shift gives 0.166, though the three came out in the measured order. From the stack with no layer, which wasn't the check's zero, they were 0.05 V off. The measured values were interpolated or scaled from other doses, and the other elements and quantities are unchecked at this one. No measured shift was compared for Ba. No measured shift was compared for In.", "limits": "There is no silicon channel, gate metal or fixed charge, and the layer was put at the interface by hand. The potentials have no explicit long-range electrostatics. PET-MAD's energies favour large dipoles more than r²SCAN's do, so it probably exaggerates differences between layers. The slab's free faces can set its gap. The melt's height is fixed by an assumed volume for each oxide, which the added thickness mostly repeats.", "note": "This is one small glass. Its step scatters from glass to glass by 0.6 to 1.2 V, depending on the layer, so only the mean of many is a prediction. A state's shares are as the DFT code divides it among the atoms, and another division would give other shares.", "zero_of_the_shifts": "The blank only adds HfO₂ to HfO₂, which should shift nothing, yet its vacuum step lies 0.21 ± 0.05 V from that of the stack with no layer, for an unknown cause. So the zero of these shifts is unsure by about that much, and those from the blank were mostly more negative than the measured ones.", "threshold_shift_of_all_cells_V": {"mean": -0.468, "standard_error": 0.082, "cells": 128, "mean_from_the_stack_with_no_layer": -0.255}, "r2SCAN": {"vacuum_step_hafnia_less_silica_eV": -0.809, "slab_gap_eV": 3.616, "highest_filled_state_shares": {"O": 0.94, "Si": 0.0, "Hf": 0.04, "In": 0.01, "Ba": 0.0}, "lowest_empty_state_shares": {"O": 0.55, "Si": 0.03, "Hf": 0.09, "In": 0.32, "Ba": 0.02}, "threshold_shift_V": -0.15, "largest_force_left_eV_per_angstrom": 0.24, "dopants": {"Ba": {"effective_coordination_number": 5.52, "oxygen_bond_angstrom": 2.684, "share_of_its_oxygens_on_Si": 0.43, "share_of_its_oxygens_on_Hf": 0.57}, "In": {"effective_coordination_number": 4.88, "oxygen_bond_angstrom": 2.144, "share_of_its_oxygens_on_Si": 0.22, "share_of_its_oxygens_on_Hf": 0.78}}, "Si_O_Si_bridges": 46, "oxygens_on_one_Si": 4, "O_O_bonds": 0}, "structure_from_the_learned_potentials": {"cell_angstrom": [10.5, 10.5, 28.0], "elements": "O O O Si O O Si Si O O O O O O Si O O Si Si O O O Si O O Si Si Si Si O O O Si Si O O O O O O O O O Si O Si O O O O O O Si Si Si O Si O Si O Si O O Si O Si Si O O O O O O O Hf O O O Hf O O O Hf O O O O Hf Hf Hf O Hf Hf Hf O Hf Hf O Hf O Hf Hf O O O Hf Hf O O O O O Hf O O O Hf O O O Hf Hf O Hf O Hf Hf O O O O O O O O O Hf O O O O O O O O O O In In O Ba O Ba", "tags": "001010111011001110000110000011110101011110001100110011000111111100001100212122211211121222112121112111212212211112122212222121111112221122221212111111111", "positions_angstrom": [[1.993, 1.491, 8.9], [4.124, 2.274, 7.503], [10.132, 8.436, 12.423], [9.264, 4.665, 5.978], [8.837, 9.412, 10.464], [5.684, 2.677, 5.471], [4.838, 10.234, 9.503], [3.386, 3.978, 11.208], [8.11, 1.265, 10.096], [8.797, 4.752, 7.533], [7.356, 8.193, 12.127], [0.746, 5.828, 9.882], [2.145, 7.383, 7.963], [10.11, 0.345, 8.655], [6.084, 5.242, 10.585], [1.799, 6.971, 11.993], [3.427, 3.649, 9.661], [0.971, 0.713, 7.892], [4.201, 2.12, 5.897], [4.209, 0.537, 5.535], [8.827, 8.846, 5.988], [3.608, 2.59, 12.027], [8.657, 10.489, 9.264], [0.707, 1.694, 6.61], [6.186, 9.282, 5.968], [2.077, 8.446, 6.73], [9.853, 7.606, 6.298], [4.667, 9.713, 6.356], [4.857, 1.588, 11.71], [4.672, 8.21, 12.087], [7.088, 4.811, 11.768], [6.534, 4.514, 9.203], [0.854, 7.152, 8.928], [9.182, 2.331, 10.761], [7.365, 2.613, 7.602], [4.628, 4.986, 11.305], [4.688, 10.034, 7.944], [3.513, 9.639, 10.233], [2.096, 9.456, 12.32], [0.886, 8.393, 10.033], [4.382, 0.253, 12.518], [10.065, 7.369, 7.924], [2.804, 2.816, 5.324], [7.881, 3.848, 8.52], [4.986, 1.249, 10.118], [7.258, 3.461, 12.629], [1.689, 9.894, 7.335], [1.978, 3.761, 7.601], [0.137, 1.801, 11.015], [6.104, 6.815, 10.287], [3.549, 8.567, 6.055], [7.71, 10.076, 7.991], [3.662, 9.454, 11.837], [0.937, 5.658, 11.522], [2.926, 2.761, 8.47], [8.186, 3.61, 5.305], [1.425, 3.113, 6.216], [6.063, 9.395, 10.162], [8.67, 9.154, 12.064], [8.519, 10.293, 13.206], [6.059, 8.136, 11.191], [8.682, 2.787, 12.278], [6.145, 2.328, 12.265], [1.059, 8.361, 11.64], [9.304, 6.249, 5.562], [7.235, 2.443, 5.98], [7.643, 9.903, 6.381], [7.726, 0.898, 5.689], [8.928, 3.572, 9.731], [1.952, 4.412, 11.784], [0.268, 4.088, 5.645], [0.856, 7.983, 5.747], [8.361, 4.752, 22.642], [9.512, 8.287, 19.011], [1.817, 2.999, 22.266], [9.398, 2.974, 17.267], [8.359, 1.252, 22.638], [0.345, 10.0, 20.881], [9.732, 8.249, 21.167], [4.3, 1.229, 19.033], [6.933, 8.357, 18.89], [0.343, 3.001, 20.879], [5.534, 8.316, 17.382], [6.972, 2.489, 16.645], [9.514, 4.786, 19.042], [3.068, 10.007, 20.683], [4.298, 8.307, 19.059], [1.817, 10.0, 22.268], [1.818, 6.498, 22.262], [7.068, 6.499, 22.27], [4.234, 2.629, 16.897], [3.045, 2.879, 18.483], [4.484, 8.252, 21.164], [2.84, 10.021, 18.509], [3.112, 8.252, 22.634], [8.172, 9.943, 18.58], [8.008, 6.532, 18.501], [9.445, 6.573, 17.075], [7.064, 2.999, 22.267], [6.815, 9.953, 16.647], [7.929, 2.994, 18.602], [0.02, 4.758, 17.257], [0.669, 1.25, 22.694], [7.21, 3.809, 14.188], [3.112, 4.749, 22.632], [9.731, 1.25, 21.167], [0.293, 1.266, 17.334], [5.92, 8.253, 22.695], [5.593, 2.998, 20.876], [4.289, 10.022, 17.04], [9.534, 1.086, 18.963], [9.415, 9.769, 16.915], [5.548, 1.154, 17.328], [3.07, 6.501, 20.678], [4.149, 6.919, 16.888], [5.596, 6.501, 20.88], [4.479, 1.249, 21.167], [0.67, 4.752, 22.692], [1.469, 6.077, 17.525], [8.319, 10.0, 20.683], [7.067, 10.0, 22.267], [9.729, 4.75, 21.167], [8.362, 8.25, 22.64], [9.858, 6.505, 14.368], [0.671, 8.247, 22.693], [3.082, 6.611, 18.531], [0.36, 8.176, 17.264], [6.809, 6.872, 16.889], [8.288, 7.573, 14.544], [1.783, 1.247, 18.795], [0.592, 7.678, 15.303], [8.318, 6.5, 20.684], [0.346, 6.499, 20.873], [5.919, 4.75, 22.691], [6.982, 4.714, 18.481], [1.414, 3.196, 17.286], [4.482, 4.75, 21.162], [5.918, 1.249, 22.693], [3.065, 2.995, 20.679], [3.11, 1.251, 22.642], [3.851, 4.733, 18.936], [8.315, 3.003, 20.683], [1.402, 10.063, 16.981], [5.598, 10.001, 20.874], [10.131, 1.424, 15.3], [6.932, 1.149, 18.825], [9.914, 4.672, 15.279], [8.33, 9.522, 15.14], [8.662, 2.853, 15.273], [10.19, 5.608, 12.51], [5.569, 4.792, 16.152], [1.8, 8.273, 18.707], [1.09, 1.571, 13.169]]}, "structure_after_r2SCAN": {"cell_angstrom": [10.5, 10.5, 28.0], "elements": "O O O Si O O Si Si O O O O O O Si O O Si Si O O O Si O O Si Si Si Si O O O Si Si O O O O O O O O O Si O Si O O O O O O Si Si Si O Si O Si O Si O O Si O Si Si O O O O O O O Hf O O O Hf O O O Hf O O O O Hf Hf Hf O Hf Hf Hf O Hf Hf O Hf O Hf Hf O O O Hf Hf O O O O O Hf O O O Hf O O O Hf Hf O Hf O Hf Hf O O O O O O O O O Hf O O O O O O O O O O In In O Ba O Ba", "tags": "001010111011001110000110000011110101011110001100110011000111111100001100212122211211121222112121112111212212211112122212222121111112221122221212111111111", "positions_angstrom": [[1.993, 1.491, 8.9], [4.124, 2.274, 7.503], [10.127, 8.531, 12.37], [9.264, 4.665, 5.978], [8.804, 9.28, 10.341], [5.684, 2.677, 5.471], [4.869, 10.202, 9.511], [3.422, 3.918, 11.2], [8.146, 1.196, 10.109], [8.797, 4.752, 7.533], [7.396, 7.986, 12.011], [0.748, 5.805, 9.853], [2.145, 7.383, 7.963], [10.11, 0.345, 8.655], [6.111, 5.162, 10.628], [1.713, 6.908, 12.015], [3.484, 3.638, 9.645], [0.971, 0.713, 7.892], [4.201, 2.12, 5.897], [4.209, 0.537, 5.535], [8.827, 8.846, 5.988], [3.624, 2.509, 11.994], [8.668, 10.441, 9.244], [0.707, 1.694, 6.61], [6.186, 9.282, 5.968], [2.077, 8.446, 6.73], [9.853, 7.606, 6.298], [4.667, 9.713, 6.356], [4.914, 1.527, 11.744], [4.687, 8.15, 12.069], [7.154, 4.737, 11.79], [6.541, 4.449, 9.236], [0.854, 7.152, 8.928], [9.241, 2.267, 10.704], [7.365, 2.613, 7.602], [4.689, 4.87, 11.391], [4.688, 10.034, 7.944], [3.535, 9.658, 10.257], [2.136, 9.389, 12.343], [0.918, 8.368, 10.044], [4.449, 0.191, 12.543], [10.065, 7.369, 7.924], [2.804, 2.816, 5.324], [7.881, 3.848, 8.52], [5.092, 1.203, 10.154], [7.358, 3.385, 12.643], [1.689, 9.894, 7.335], [1.978, 3.761, 7.601], [0.218, 1.808, 10.955], [6.032, 6.71, 10.257], [3.549, 8.567, 6.055], [7.71, 10.076, 7.991], [3.687, 9.41, 11.856], [0.921, 5.586, 11.491], [2.926, 2.761, 8.47], [8.186, 3.61, 5.305], [1.425, 3.113, 6.216], [6.065, 9.295, 10.122], [8.624, 9.06, 11.94], [8.266, 10.173, 13.042], [6.052, 8.038, 11.151], [8.724, 2.639, 12.229], [6.142, 2.319, 12.387], [1.06, 8.338, 11.662], [9.304, 6.249, 5.562], [7.235, 2.443, 5.98], [7.643, 9.903, 6.381], [7.726, 0.898, 5.689], [8.945, 3.518, 9.702], [1.992, 4.373, 11.746], [0.268, 4.088, 5.645], [0.856, 7.983, 5.747], [8.612, 3.786, 22.338], [9.729, 7.253, 18.673], [2.068, 2.033, 21.962], [9.606, 2.01, 16.945], [8.61, 0.286, 22.334], [0.596, 9.034, 20.577], [9.983, 7.283, 20.864], [4.528, 0.274, 18.734], [7.171, 7.38, 18.588], [0.594, 2.035, 20.575], [5.792, 7.37, 17.061], [7.151, 1.555, 16.269], [9.755, 3.838, 18.706], [3.319, 9.041, 20.379], [4.552, 7.348, 18.751], [2.068, 9.034, 21.964], [2.069, 5.532, 21.958], [7.319, 5.533, 21.966], [4.394, 1.613, 16.582], [3.256, 1.901, 18.185], [4.734, 7.286, 20.861], [3.099, 9.066, 18.209], [3.363, 7.286, 22.33], [8.37, 9.001, 18.299], [8.237, 5.554, 18.185], [9.608, 5.546, 16.626], [7.315, 2.033, 21.963], [7.098, 9.072, 16.468], [8.177, 2.052, 18.325], [0.281, 3.768, 16.912], [0.92, 0.285, 22.39], [7.549, 3.654, 14.213], [3.363, 3.783, 22.329], [9.982, 0.284, 20.863], [0.494, 0.28, 17.09], [6.171, 7.288, 22.391], [5.844, 2.033, 20.573], [4.539, 9.073, 16.742], [9.759, 0.171, 18.706], [9.716, 8.933, 16.746], [5.779, 0.203, 17.029], [3.321, 5.535, 20.375], [4.323, 6.038, 16.584], [5.847, 5.536, 20.576], [4.73, 0.283, 20.863], [0.922, 3.787, 22.388], [1.646, 5.156, 17.26], [8.57, 9.034, 20.38], [7.318, 9.034, 21.963], [9.98, 3.784, 20.863], [8.613, 7.284, 22.336], [9.762, 5.776, 14.425], [0.922, 7.281, 22.389], [3.294, 5.676, 18.232], [0.595, 7.265, 17.003], [7.002, 5.861, 16.614], [8.508, 7.216, 14.437], [1.99, 0.279, 18.51], [0.763, 6.783, 15.057], [8.569, 5.534, 20.38], [0.597, 5.533, 20.569], [6.17, 3.784, 22.388], [7.199, 3.741, 18.216], [1.643, 2.213, 16.952], [4.734, 3.784, 20.859], [6.168, 0.283, 22.389], [3.316, 2.03, 20.376], [3.361, 0.286, 22.339], [4.054, 3.772, 18.58], [8.566, 2.038, 20.379], [1.667, 9.106, 16.698], [5.849, 9.035, 20.57], [10.107, 0.423, 14.996], [7.164, 0.247, 18.538], [10.307, 3.634, 14.901], [8.717, 9.189, 14.867], [8.761, 2.052, 14.971], [10.154, 5.346, 12.422], [5.587, 3.858, 15.971], [2.037, 7.336, 18.438], [1.161, 1.772, 13.14]]}, "run_times": ["melt and quench of 2 cells with the learned potential PET-MAD, 64 runs (153 atoms): 2,117 to 4,718 s each on 4 vCPUs (AMD EPYC, Intel Xeon).", "r²SCAN relaxation, 128 runs (153 atoms): 93 to 873 s each on 16 vCPUs (AMD EPYC, Intel Xeon).", "HSE06 single point, 4 runs (153 atoms): 339 to 853 s each on 16 vCPUs (AMD EPYC, Intel Xeon)."]}